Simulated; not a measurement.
{"formula": "C28H26N4O6", "space_group": "P-1", "property": "band gap", "method": {"name": "HSE06, without phonons or spin–orbit coupling, but for the values that name the coupling", "program": "dft", "known_error": ""}, "notes": ["Coordinates of k are in the reciprocal axes of the conventional cell."], "values": {"band_gap_eV": 3.31, "gap_type": "indirect", "valence_top_at": "zone-boundary point k = (0.5, 0, 0)", "conduction_bottom_at": "zone-boundary point k = (0, 0.5, 0.5)", "least_direct_gap_eV": 3.74, "least_direct_gap_at": "zone-boundary point k = (0.5, 0, 0)", "band_gap_with_spin_orbit_eV": 3.31}, "structure": {"cell": {"a": 4.912, "b": 9.764, "c": 13.383, "alpha": 85.85, "beta": 82.58, "gamma": 85.65}, "sites": [["C", "2i", 0.0313, 0.4439, 0.0401], ["C", "2i", 0.0638, 0.2668, 0.6227], ["C", "2i", 0.0734, 0.1548, 0.112], ["C", "2i", 0.1458, 0.7368, 0.846], ["C", "2i", 0.1157, 0.7415, 0.4505], ["C", "2i", 0.1591, 0.392, 0.645], ["C", "2i", 0.1487, 0.1452, 0.6758], ["C", "2i", 0.2711, 0.7619, 0.5109], ["C", "2i", 0.3328, 0.3938, 0.7185], ["C", "2i", 0.3211, 0.1486, 0.7496], ["C", "2i", 0.388, 0.7188, 0.1516], ["C", "2i", 0.4056, 0.1826, 0.364], ["C", "2i", 0.416, 0.2726, 0.772], ["C", "2i", 0.4412, 0.7888, 0.5775], ["H", "2i", 0.0848, 0.702, 0.7769], ["H", "2i", 0.0974, 0.4867, 0.604], ["H", "2i", 0.0778, 0.0482, 0.6589], ["H", "2i", 0.1826, 0.6995, 0.1897], ["H", "2i", 0.2035, 0.8402, 0.0405], ["H", "2i", 0.3415, 0.7843, 0.8262], ["H", "2i", 0.2815, 0.1538, 0.3096], ["H", "2i", 0.3745, 0.5947, 0.9392], ["H", "2i", 0.308, 0.9345, 0.1248], ["H", "2i", 0.4089, 0.4908, 0.7338], ["H", "2i", 0.3832, 0.0523, 0.7884], ["H", "2i", 0.4537, 0.6333, 0.1041], ["H", "2i", 0.452, 0.1402, 0.9605], ["O", "2i", 0.1049, 0.1403, 0.0183], ["O", "2i", 0.2031, 0.0853, 0.1753], ["O", "2i", 0.2657, 0.4184, 0.0637], ["N", "2i", 0.1845, 0.623, 0.9187], ["N", "2i", 0.362, 0.8455, 0.0846]], "relaxed_in": "r²SCAN+rVV10", "starting_structure": "a measured one from the Crystallography Open Database"}, "ground_state": {"method": "r²SCAN+rVV10", "program": "dft", "energy_above_hull_meV_per_atom": 273, "band_gap_eV": 2.55, "magnetic_order": "none"}, "notes_on_the_results": {"notes": ["Spin–orbit coupling doesn't change the gap in r²SCAN on this structure, and so is taken not to change HSE06's.", "The remaining notes are on the crystal's structure and ground state.", "Its volume ends 6% smaller than in the measured structure from which it began. The calculation leaves out thermal and zero-point expansion."]}, "run_times": {"this_property": ["HSE06 single point with band energies (64 atoms, 20 k-points, bands at 7 k-points): 64 s on 32 vCPUs (Intel Xeon).", "r²SCAN single point, 2 runs (64 atoms): 12 s (16 k-points) and 13 s (64 k-points) on 16 vCPUs.", "r²SCAN single point with band energies, 3 runs (64 atoms, 16 k-points): from 12 s (bands at 59 k-points) to 21 s (bands at 100 k-points) on 16 vCPUs, summing to 48 s.", "r²SCAN+SOC single point with band energies (64 atoms, 16 k-points, with a search for the band edges over many further k-points): 16 s on 16 vCPUs (AMD EPYC).", "Together these used 58 vCPU-minutes.", "Of these, the runs added for a study of the band edges with spin–orbit coupling (methods run: r²SCAN, r²SCAN+SOC) used 24 vCPU-minutes.", "A calculation may also rest on runs that weren't added for it."]}}